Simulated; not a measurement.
{"formula": "ZnSiN2", "space_group": "Pna2_1", "property": "relaxed structure and ground state", "method": {"name": "revPBE+D3", "program": "dft", "in_general": "The crystal is relaxed with density functional theory in a plane-wave PAW code, using revPBE+D3, with spin. That is revPBE, a GGA functional, with the D3(BJ) correction for dispersion forces. DFT starts from a learned potential's guess (PET-MAD or PET-OMat) where that lies near the starting structure, and from the starting structure too where the guess goes far. A few collinear magnetic orders are tried wherever a moment survives, and the relaxation keeps the starting symmetry unless such an order lowers it. All this is at 0 K, for perfectly ordered crystals, without zero-point energy, spin–orbit coupling or a Hubbard U."}, "structure": {"cell": {"a": 5.223, "b": 6.243, "c": 5.023}, "sites": [["Zn", "4a", 0.083, 0.1245, 0], ["Si", "4a", 0.0729, 0.625, 0], ["N", "4a", 0.0559, 0.5995, 0.346], ["N", "4a", 0.1069, 0.1513, 0.4037]], "relaxed_in": "revPBE+D3", "starting_structure": "a calculated one from the Materials Project", "before_relaxation": {"space_group": "Pna2_1", "cell": {"a": 5.239, "b": 6.252, "c": 5.025}, "sites": [["Zn", "4a", 0.0835, 0.1244, 0], ["Si", "4a", 0.0727, 0.6251, 0.0006], ["N", "4a", 0.0557, 0.5985, 0.3462], ["N", "4a", 0.108, 0.1522, 0.4054]]}}, "values": {"volume_Å3_per_atom": 10.24, "density_g_per_cm3": 4.93, "formation_energy_eV_per_atom": -0.831, "band_gap_eV": 3.47, "least_direct_gap_eV": 3.7, "magnetic_order": "none"}, "notes_on_the_results": {"notes": ["Relaxed ZnSiN₂: space group Pna2_1, 16 atoms in the primitive cell, 10.24 Å³ per atom, 4.93 g/cm³", "Neighbours: Zn has 4 N (1 at 2.02 and 3 at 2.04 Å) [ZnN₄ tetrahedron, angles 105 to 117°]. Si has 4 N (1 at 1.74 and 3 at 1.75 Å) [SiN₄ tetrahedron]. N1 has 2 Si at 1.74 and 1.75 Å (122° apart) and 2 Zn at 2.02 and 2.04 Å. N2 has 2 Si at 1.75 Å (121° apart) and 2 Zn at 2.04 Å. The shortest Zn–Si distance is 3.00 Å, Si–Si 3.04 Å and Zn–Zn 3.05 Å.", "Formation energy: −0.831 eV per atom, from hcp Zn (space group P6_3/mmc), Si (space group Fd-3m) and N₂ molecules.", "Magnetism: no moments survive from a start with parallel spins.", "Band gap (revPBE+D3): 3.47 eV, indirect, from the zone-boundary point k = (0, 0.5, 0.5) to Γ. The least direct gap is 3.70 eV, at Γ. Here k is in the reciprocal axes of the conventional cell."]}, "run_times": {"this_calculation": ["revPBE+D3 single point, 2 runs (16 atoms): 11 s (72 k-points, spin-polarised) and 16 s (240 k-points) on 4 vCPUs (AMD EPYC).", "revPBE+D3 relaxation (16 atoms, 72 k-points, 5 steps): 12 s on 4 vCPUs (AMD EPYC).", "revPBE+D3 single point with band energies, 4 runs (16 atoms, 72 k-points): from 6 s (bands at 25 k-points) to 11 s (bands at 93 k-points) on 4 vCPUs (AMD EPYC), summing to 34 s.", "s-dftd3, D3 dispersion energies at several volumes (16 atoms): 1 s on 4 vCPUs (AMD EPYC).", "Together these used 4.9 vCPU-minutes."]}}